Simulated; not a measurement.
{"formula": "Pu5Pb4", "space_group": "P6_3/mcm", "property": "Bader charges", "method": {"name": "r²SCAN, with Bader's analysis of the density", "program": "our DFT code", "known_error": "In our tests on over 100 crystals, our DFT code's and VASP's mean charges of an element differed by 0.01 e in the median, and by about 0.3 e at most, in perchlorates, where our DFT code's match a calculation with all the electrons."}, "notes": ["Sites are numbered by element in the order of the structure's list, and are given only where an element's atoms differ by 0.05 e or more.", "A Bader charge is not an oxidation state: in a salt it's usually smaller, and in an alloy it also counts how the atoms share the space.", "Our own script averages the atoms' charges, and gives any maximum of the density on a bond between two like atoms of a non-metal or metalloid to those atoms.", "Electrons between the atoms, as in an electride, count as an atom's unless the density has a maximum there.", "The values leave out spin–orbit coupling.", "The remaining notes are on the crystal's structure and ground state.", "A partly filled 5f shell has several states in r²SCAN, and a calculation can end in one that is up to 0.1 eV per atom above the lowest, with another gap and another ranking of the magnetic orders. In our tests, r²SCAN's volumes for metals with moments on plutonium ran from 6% too small to 10% too large.", "The ground state's moments on plutonium are the spins alone, without the orbital moments that spin–orbit coupling brings. The real moments on plutonium, and their order, may be quite different, and in many such metals they vanish.", "DFT can miss strong correlation in the 5f bands of plutonium, so the real states at the Fermi level may be quite different.", "r²SCAN can give a metal moments that are too large, or that the real one lacks, and can choose the wrong order."], "caution": "The crystal's structure or ground state is in some doubt; see the notes after the results.", "structure": {"cell": {"a": 9.573, "c": 6.592}, "sites": [["Pu", "4d", "1/3", "2/3", 0], ["Pu", "6g", 0.2979, 0, 0.25], ["Pb", "2b", 0, 0, 0], ["Pb", "6g", 0.6349, 0, 0.25]], "relaxed_in": "r²SCAN", "starting_structure": "a calculated one from the Open Quantum Materials Database"}, "values": {"mean_charges_e": {"Pu": 0.94, "Pb": -1.17}, "charges_of_unlike_sites_e": {"Pu1": 0.74, "Pu2": 1.07, "Pb1": -0.61, "Pb2": -1.36}, "mean_basin_volumes_Å3": {"Pu": 25.4, "Pb": 33.7}}, "ground_state": {"method": "r²SCAN", "program": "our DFT code", "energy_above_hull_meV_per_atom": 0, "magnetic_order": "ferromagnetic"}, "notes_on_the_results": {"notes": ["The remaining notes are on the crystal's structure and ground state.", "Learned potentials relaxed some other structures of this formula and put them higher, and DFT didn't calculate them, so one may still be lower."]}, "run_times": {"this_property": ["Our DFT code, r²SCAN single point with Bader charges (18 atoms, 216 k-points, spin-polarised): 2.9 min on 16 vCPUs (AMD EPYC)."]}}